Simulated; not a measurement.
{"formula": "Ca2NbO4", "space_group": "Pbam", "property": "orbital make-up of the electronic states", "method": {"name": "r²SCAN, with Löwdin's projections of the states", "program": "our DFT code", "known_error": "In our tests on 61 crystals, our DFT code and VASP agreed within 0.05 eV on a centre and 1 point on a share nine times in ten, but another choice of orbitals often changes a share by 10 to 60% of itself, and typically moves a centre by 0.1 eV, or by 0.3 for an early metal's d and 0.7 for a metal's p."}, "notes": ["Our DFT code projects the states on free atoms' orbitals, made orthogonal by Löwdin's method, and our own script averages over energy, so counts and shares are approximate.", "A shell's centre is the mean energy of the middle 80% of its filled states, over all its element's atoms, and its marks are the means around their 10% and 90% points. Its count includes its share of the bonds, so a formally empty shell has one too.", "What a shell has below the lowest energy that is counted, as in the 2s bands of N, O and F, is left out, so its count can be short.", "Energies are from the valence-band top, and states are counted down to −12 eV. A shell may have gaps between its marks, so its centre is a mean and needn't be a level. Weight in a distant band can pull a mark far out, and the centre too.", "The shares of the highest filled and the lowest empty state are means over any states that are degenerate with them. Those within 0.3 eV can differ, since a flatter band nearby can outweigh that state.", "The rest of the states lies in shells that aren't named, such as most elements' outer s, or in no orbital, as between the atoms. Most metals' empty p shells aren't projected on, so their neighbours' counts and shares take in part of that weight.", "The empty d shell of Ca is projected on for the shares, and not for the counts.", "The d shell of Ca is wide enough to take in part of the neighbours' states, so its weight in the filled states can be too high."], "values": {"filled_shells": {"Nb 4d": {"electrons_per_atom": 2.9, "centre_eV": -4.73, "lower_mark_eV": -6.9, "upper_mark_eV": -0.1}, "O 2p": {"electrons_per_atom": 5.1, "centre_eV": -5.04, "lower_mark_eV": -6.6, "upper_mark_eV": -3.7}}, "shares_within_0.3_eV_of_the_valence_band_top_percent": {"Nb 4d": 77, "O 2p": 17, "Ca 3d": 3, "the rest": 3}, "shares_within_0.3_eV_of_the_conduction_band_bottom_percent": {"Nb 4d": 69, "O 2p": 20, "Ca 3d": 7, "the rest": 4}, "shares_of_the_highest_filled_state_percent": {"Nb 4d": 77, "O 2p": 19, "Ca 3d": 1, "the rest": 3}, "shares_of_the_lowest_empty_state_percent": {"Nb 4d": 65, "O 2p": 21, "Ca 3d": 8, "the rest": 6}}, "structure": {"cell": {"a": 5.793, "b": 9.715, "c": 6.298}, "sites": [["Ca", "4g", 0.078, 0.6792, 0], ["Ca", "4h", 0.0735, 0.6749, 0.5], ["Nb", "4e", 0, 0, 0.2292], ["O", "4g", 0.2463, 0.4497, 0], ["O", "4h", 0.2258, 0.955, 0.5], ["O", "8i", 0.1234, 0.1893, 0.2467]], "relaxed_in": "r²SCAN", "starting_structure": "a calculated one from the Alexandria database"}, "ground_state": {"method": "r²SCAN", "program": "our DFT code", "energy_above_hull_meV_per_atom": 71, "magnetic_order": "none"}, "notes_on_the_results": {"notes": ["The remaining notes are on the crystal's structure and ground state.", "The crystal's relaxation began in space group Pbam with 14 atoms in the primitive cell, and didn't keep that symmetry.", "At its size, the gap in r²SCAN is typically 20 to 40% too narrow, by our tests, and can be under half the real one."]}, "run_times": {"this_property": ["Our DFT code, r²SCAN single point with density of states, 2 runs (28 atoms, 75 k-points, 540-point k-mesh for the density of states): 7.7 to 8.1 min each on 4 vCPUs (Intel Xeon).", "Of these, the runs added for the analysis of the shells (methods run: r²SCAN) used 32 vCPU-minutes.", "Of these, the runs added for the analysis of the band edges (methods run: r²SCAN) used 31 vCPU-minutes.", "A calculation may also rest on runs that weren't added for it."]}}